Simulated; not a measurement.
{"formula": "In2TeSe4", "space_group": "I4/m", "property": "point defect", "of": {"defect": "N on Se's site"}, "method": {"name": "r²SCAN+rVV10 supercell at one k-point, searched from several starting structures in PBEsol, corrected for its size, and set against HSE06's band edges", "program": "VASP 6.6.1, with our DFT code for the band edges and the permittivity, and pydefect 0.10.1 for the correction", "known_error": "Twenty-four acceptors' levels were 0.26 eV from measured ones on average, and mostly too deep, and localised holes were up to 0.8 eV too deep; formation energies were 0.5 eV off for Schottky and Frenkel pairs, nearly all in halides, and a like calculation of neutral oxygen vacancies was 0.8 eV off."}, "notes": ["Charges from +1 to −1 were calculated, in a supercell of 56 atoms whose images lie 12.8 Å apart. There, at one mean-value k-point, away from Γ, VASP relaxed nine defect structures with PBEsol, and then, with r²SCAN+rVV10, the best at each charge that the defect held. A relaxation stops, often at its first step in the second functional, once it is predicted to gain under 4 meV more in the first or 8 meV in the second, and that gain is counted. One that runs out of steps may have up to 50 meV left. The size correction (after Kumagai and Oba) uses a static permittivity of 10 to 23 by axis.", "N₂ is taken as no richer than at 1000 K and 1 bar, and all else is at 0 K.", "The remaining notes are on the crystal's structure and ground state.", "The gap in r²SCAN+rVV10 is typically 20 to 30% too narrow, by our tests."], "caution": "Some of these results are doubtful; see the notes after them.", "values": {"host_band_gap_eV": 2.05, "stable_charges": [1, 0, -1], "transition_levels": [{"charges": "+1/0", "above_valence_band_eV": null, "below_conduction_band_eV": null}, {"charges": "0/-1", "above_valence_band_eV": 0.79, "below_conduction_band_eV": 1.26, "kind": "hole localised at the defect"}], "formation_energy_with_fermi_level_at_valence_band_top_eV": {"+1": 3.33, "0": 3.57, "-1": 4.37}, "formation_energy_with_fermi_level_in_mid_gap_eV": 3.34, "growth_for_these_energies": {"favours_the_defect": "most", "chemical_potentials_from_elements_at_0_K_eV": {"N": -1.03, "Se": -0.04}, "in_equilibrium_with": ["N₂ gas at 1000 K and 1 bar", "solid Te₂Se from our own calculations", "solid In₂Se₃ (structure by analogy)"]}, "unpaired_electrons": {"+1": 0, "0": 1, "-1": 0}}, "structure": {"cell": {"a": 7.566, "c": 6.965}, "sites": [["In", "4d", 0, 0.5, 0.25], ["Te", "2a", 0, 0, 0], ["Se", "8h", 0.1891, 0.3236, 0]], "relaxed_in": "r²SCAN+rVV10", "starting_structure": "a calculated one from the Alexandria database"}, "ground_state": {"method": "r²SCAN+rVV10", "program": "our DFT code", "energy_above_hull_meV_per_atom": 0, "magnetic_order": "none"}, "notes_on_the_results": {"notes": ["Aligned by the mean electrostatic potential, HSE06's valence-band top lies 0.28 eV below r²SCAN+rVV10's, and its conduction-band bottom 0.16 eV above r²SCAN+rVV10's, whose gap is 1.61 eV with the supercell's settings. These values leave out spin–orbit coupling, which hardly changes the ground state's gap. Unless it is said below, a deep level stays put while those edges move, so its depth changes by that edge's shift.", "The level (+1/0) isn't settled, since if the localised hole comes out too deep, it comes out too near the valence band. The crossing (+1/−1) doesn't depend on that, and lies 0.52 eV above the valence-band top. At the level (0/−1) the hole is localised on a single Te (one with 1 N and 2 Se neighbours). Its energy is taken from the orbital that it empties, in the distorted cell with that orbital filled, since r²SCAN would spread it out, and moves with the valence-band top from r²SCAN to HSE06. In our tests holes that spread this far over their neighbours came out 0.2 to 0.3 eV too deep in a cell of the usual size.", "At a charge of −1, it has 1 Te at 2.06 Å and 2 In at 2.13 Å, where Se had 2 In at 2.62 Å and 1 Te at 2.84 Å, and lies 0.6 Å off the site. At a charge of +1, it has 1 Te at 1.97 Å and 2 In at 2.19 to 2.24 Å, where Se had 2 In at 2.62 Å and 1 Te at 2.84 Å, and lies 0.7 Å off the site, and one Te atom has moved 0.9 Å off its site. At a charge of 0 the defect has the localised hole. 51% of its orbital is on one Te, with 8% on one N nearby. The Te's bond to N, of 2.06 Å, shortens by 0.07 Å, and its 2 bonds to Se, of 2.83 to 2.94 Å, shorten by 0.01 Å. The Te moves 0.28 Å out of the plane of those three.", "The following capture's numbers are only for information, and aren't settled, since the carrier is loosely trapped, and in GaN such a one's emission came out 0.8 eV too low. At a charge of 0 the defect can capture an electron from the conduction-band bottom, which frees 1.26 eV. The atoms then move, by 4.1 amu^½ Å in mass-weighted distance, and give 0.34 eV to phonons, so the emission peaks at 0.91 eV. Of that relaxation, 0.09 eV is the correction for the cell's size, mostly for the ions' polarisation beyond it. The motion and its forces are only those within the cell. By the forces that set off that motion, the phonons' mean energy is 32 meV, and so the Huang–Rhys factor is 11. That makes the band 0.25 eV wide at half its height in the cold, and 0.33 eV at 300 K. The two states' parabolas cross 0.61 eV up, which is the classical barrier to capture without light. Any error in HSE06's gap passes into these energies.", "At a charge of +1 at least one starting structure didn't settle, or rearranged the whole cell, and is left out.", "By this method a hole also traps itself in the perfect crystal, by perhaps 0.20 eV, so no more than the rest of its depth binds it to the defect.", "These numbers aren't settled, and are only for information. Counted from the valence-band top, the runs put the level (+1/0) at 0.25 eV.", "The charge 0 is stable by only 0.27 eV, which is within this method's error, so it may not be stable at all. Only the nearest neighbours are listed, so longer bonds may be left out."]}, "run_times": {"this_property": ["Our DFT code, r²SCAN single point, 2 runs (7 atoms): 5 s (45 k-points) and 33 s (192 k-points) on 4 vCPUs (Intel Xeon Platinum 8488C).", "Our DFT code, r²SCAN single point with band energies, 5 runs (7 atoms): from 5 s (45 k-points, bands at 43 k-points) to 15 s (45 k-points, bands at 57 k-points) on 4 vCPUs, summing to 53 s.", "Our DFT code, HSE06 single point with band energies (7 atoms, 45 k-points, bands at 7 k-points): 72 s on 16 vCPUs (Intel Xeon).", "Our DFT code, r²SCAN DFPT Γ-point phonons, permittivity and Born charges with their ground state (7 atoms, 72 k-points, 6×6×6 k-mesh for the density and further k-points of its own for the field's response): 3.3 min on 4 vCPUs (Intel Xeon Platinum 8375C).", "pydefect, finite-size charge corrections, 13 runs: 2 to 3 s each on 4 vCPUs (AMD EPYC), summing to 32 s.", "Its runs, timed or not, include those on the perfect crystal, and any on an element, but not those behind its hull of competing phases."]}}